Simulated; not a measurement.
{"formula": "Li3CuU2S6", "space_group": "P-1", "property": "relaxed structure and formation energy", "method": {"name": "r²SCAN", "program": "dft", "known_error": "On compounds of Pa to Cm in our tests, with or without rVV10, it missed over 50 measured formation enthalpies by 0.07 to 0.08 eV per atom and 147 volumes by 2.2% on average. Its competing phases and elements may have used any of our builds. Put on one zero, their energies agreed within 0.13 meV per atom in nine of ten, but about one magnetic run in fifty ended in another state."}, "notes": ["A learned potential took the relaxation's first steps, and DFT finished it. No distortion of lower symmetry was looked for, except any that an order of spins or orbitals brings, so the crystal may be unstable against one.", "The values with spin–orbit coupling rest on a further run, with no atom moved and the spins started along c. All the others leave it out. With Pa to Cm we haven't tested the coupling's effect on the formation energy against measurement, and it can differ much between functionals and between programs.", "The hull is built from a list of measured and predicted phases of these elements, in the same method. Most of those were relaxed by a learned potential and then loosely by DFT, which in a few left the potential's cell as it was.", "In our tests the cohesive energies of 22 transition metals missed by 0.4 eV per atom on average, and a compound carries its elements' errors in proportion.", "In our tests the cohesive energies of Th to Cm missed by up to 1 eV per atom.", "A label such as Li1 counts that element's sites, in the structure's order.", "The formation energy is relative to bcc Li, fcc Cu, α-U and orthorhombic S₈.", "Our list of phases has no other structure of this formula, so none was compared.", "A partly filled 5f shell has several states in r²SCAN, and a calculation can end in one that is up to 0.1 eV per atom above the lowest, with another gap and another ranking of the magnetic orders. An order of the 5f electrons can distort a crystal far more here than it really does: in our tests it strained a cubic one by 3.5%.", "The moments on uranium are the spins alone, without the orbital moment, which opposes the spin and is usually as large or larger. The real moments on uranium, and their order, may be quite different, or they may vanish.", "Uranium has no stable isotope, so this crystal is radioactive.", "r²SCAN can give a metal moments that are too large, or that the real one lacks, and can choose the wrong order."], "caution": "Some of these results are doubtful; see the notes after them.", "values": {"formation_energy_eV_per_atom": -1.501, "energy_above_hull_meV_per_atom": 43, "cohesive_energy_eV_per_atom": 4.61, "band_gap_eV": 0.0, "states_at_fermi_level_per_eV_per_atom": 0.18, "unenhanced_sommerfeld_coefficient_mJ_per_K2_per_mol_of_atoms": 0.41, "density_g_per_cm3": 5.08, "volume_Å3_per_atom": 20.52, "magnetic_order": "ferromagnetic", "kind_of_order_is_decided_in_this_method": false, "net_moment_μB_per_formula_unit": 4.0, "formation_energy_with_spin_orbit_eV_per_atom": -1.506, "band_gap_with_spin_orbit_eV": 0.0, "states_at_fermi_level_with_spin_orbit_per_eV_per_atom": 0.18, "dimensions_of_bonding": 3, "is_polar": false, "nearest_neighbours_Å": {"Cu–S": 2.26, "Li–S": 2.57, "U–S": 2.65}, "neighbours": {"Li1, Li2, Li3 and Li4": "6 S at 2.57 to 3.01 Å [LiS₆ octahedron, uneven bonds, angles 84 to 102°]", "Cu": "3 S (1 at 2.26, 1 at 2.27 and 1 at 2.28 Å), 1 Li at 3.02 Å and 2 U at 3.12 and 3.14 Å", "U1": "6 S at 2.66 to 2.74 Å [US₆ octahedron, angles 86 to 95°]", "U2": "6 S at 2.65 to 2.76 Å and 2 Cu at 3.12 and 3.14 Å [US₆ octahedron, angles 86 to 97°]", "S1 and S4": "3 Li at 2.57 to 2.83 Å and 2 U at 2.65 to 2.70 Å", "S2": "3 Li (1 at 2.57, 1 at 2.61 and 1 at 2.62 Å) and 2 U at 2.68 and 2.70 Å", "S3, S5 and S6": "1 Cu at 2.26 to 2.28 Å, 2 U at 2.71 to 2.76 Å and 3 Li at 2.66 to 3.01 Å"}, "shortest_distances_of_other_pairs_Å": {"Li–U": 3.63, "Li–Li": 3.73, "U–U": 3.87}, "lowest_mixture_of_other_formulas": [{"formula": "Cu2U3S7", "space_group": "P6_3", "share_of_atoms": 0.5, "formation_energy_eV_per_atom": -1.486, "structure_is_from": "the Materials Project"}, {"formula": "Li2S", "space_group": "Fm-3m", "share_of_atoms": 0.25, "formation_energy_eV_per_atom": -1.511, "structure_is_from": "the Materials Project"}, {"formula": "Li2US3", "space_group": "C2/m", "share_of_atoms": 0.25, "formation_energy_eV_per_atom": -1.695, "structure_is_from": "the Materials Project"}], "energy_above_that_mixture_meV_per_atom": 43}, "structure": {"cell": {"a": 6.567, "b": 6.736, "c": 11.709, "alpha": 83.46, "beta": 75.16, "gamma": 80.54}, "sites": [["Li", "1a", 0, 0, 0], ["Li", "1h", 0.5, 0.5, 0.5], ["Li", "2i", 0.1528, 0.4855, 0.8188], ["Li", "2i", 0.3245, 0.014, 0.6594], ["Cu", "2i", 0.3865, 0.6643, 0.1827], ["U", "2i", 0.0767, 0.2531, 0.4173], ["U", "2i", 0.4072, 0.2457, 0.0875], ["S", "2i", 0.0325, 0.1515, 0.2091], ["S", "2i", 0.1456, 0.3818, 0.6123], ["S", "2i", 0.2204, 0.6265, 0.0391], ["S", "2i", 0.2809, 0.8904, 0.4676], ["S", "2i", 0.3641, 0.1251, 0.8782], ["S", "2i", 0.4553, 0.3708, 0.2897]], "relaxed_in": "r²SCAN", "before_relaxation": {"source": "a calculated one from the Alexandria database", "left_out_as_compressed": true, "compared_with": "the relaxed cell, which is over 3% larger"}}, "notes_on_the_results": {"notes": ["The states at the Fermi level are averaged over about 0.1 eV. Its bands overlap so little that this average may be what gives it most of them, so they and the Sommerfeld coefficient are only rough.", "The crystal's relaxation began in space group C2/m with 12 atoms in the primitive cell, and didn't keep that symmetry.", "Through its 6 S, Li1 shares edges with 6 Li and 4 U, and corners with 4 Cu and 4 U. Through their 6 S, Li2 and Li4 each share edges with 6 Li and 4 U, and corners with 2 Cu and 4 U. Through its 6 S, Li3 shares edges with 6 Li, 1 Cu and 4 U, and corners with 2 Cu and 4 U. Through its 3 S, Cu shares edges with 1 Li and 2 U, and corners with 7 Li and 2 U. Through its 6 S, U1 shares edges with 6 Li and 3 U, and corners with 6 Li and 1 Cu. Through its 6 S, U2 shares edges with 6 Li, 2 Cu and 3 U, and corners with 6 Li and 1 Cu.", "The magnetic order is undecided, since an order that lay near or below parallel spins in rougher runs has no final run on this structure.", "It has no gap, as the valence and conduction bands overlap, by at least 0.08 eV. r²SCAN puts the filled 5f levels of uranium too high and the empty ones too low, which can close a gap, and then makes its magnetic order unreliable.", "With spin–orbit coupling it has no gap, as the valence and conduction bands, of both spins together, overlap by at least 0.02 eV. Without it there is none, as they overlap by at least 0.08 eV. The two overlaps come from different k-points, so a change in them needn't all be the coupling's.", "Its bands, in r²SCAN, touch or overlap only slightly, and that functional can close a real gap."]}, "run_times": {"relaxation_and_ground_state": ["The learned potential PET-OMat, first guess at the structure, which DFT may not use (12 atoms): 12 s on 4 vCPUs (AMD EPYC).", "r²SCAN single point (12 atoms, 36 k-points, spin-polarised): 30 s on 4 vCPUs (Intel Xeon).", "r²SCAN single point, 37 runs: from 9 s (12 atoms, 6×6×6 k-mesh, light settings) to 8.7 min (48 atoms, 128 k-points, spin-polarised) on 16 vCPUs (Intel Xeon), summing to 50 min.", "r²SCAN relaxation, 8 runs (spin-polarised): from 4.2 min (24 atoms, 105 k-points, 6 steps) to 46 min (48 atoms, 48 k-points, 9 steps) on 16 vCPUs (Intel Xeon), summing to 2.1 h.", "r²SCAN relaxation (48 atoms, 24 k-points, spin-polarised, 7 steps): 61 min on 32 vCPUs (Intel Xeon).", "r²SCAN relaxation, with its SCF unconverged (48 atoms, 24 k-points, spin-polarised): 15 min on 16 vCPUs (Intel Xeon).", "r²SCAN single point with band energies, 4 runs (24 atoms, 192 k-points, spin-polarised): from 2.3 min (bands at 30 k-points) to 3.8 min (bands at 274 k-points) on 16 vCPUs (Intel Xeon), summing to 12 min.", "r²SCAN single point with density of states (24 atoms, 50 k-points, 400-point k-mesh for the density of states, spin-polarised): 4.6 min on 16 vCPUs (Intel Xeon).", "r²SCAN+SOC single point with density of states (24 atoms, 50 k-points, 400-point k-mesh for the density of states): 35 min on 16 vCPUs (Intel Xeon).", "r²SCAN+SOC single point with band energies (24 atoms, 50 k-points, bands at 23 k-points): 3.3 min on 16 vCPUs (Intel Xeon).", "Together these used 98 vCPU-hours."]}}